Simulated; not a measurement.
{"formula": "C10H8F3LiN4O", "space_group": "P-1", "property": "spin–orbit splittings at the band edges", "method": {"name": "r²SCAN with spin–orbit coupling", "program": "dft", "known_error": "In our tests on 11 semiconductors with no atom heavier than tellurium, r²SCAN's split-off energies were typically 5% under the measured ones (in Carrier and Wei, arXiv:cond-mat/0403409), while its gaps are usually too narrow, and its spin splittings have had only one test against measurement (Sakano et al., arXiv:1205.3005)."}, "notes": ["The bands, and so the gap, were made self-consistent with spin–orbit coupling, with no atom moved.", "The crystal has an inversion, which with time reversal keeps every level twofold, so no band's spins are split.", "Coordinates of k are in the reciprocal axes of the conventional cell.", "The remaining notes are on the crystal's structure and ground state.", "The gap in r²SCAN+rVV10 is typically 20 to 30% too narrow, by our tests."], "values": {"r²SCAN_gap_without_the_coupling_eV": 3.67, "r²SCAN_gap_with_the_coupling_eV": 3.67, "valence_top_at": "zone-boundary point k = (0, 0.5, 0.5)", "conduction_bottom_at": "zone-boundary point k = (0.5, 0.5, 0)", "valence_spin_splitting_meV": 0, "valence_spin_splitting_coefficient_α_eV_Å": 0, "conduction_spin_splitting_meV": 0, "conduction_spin_splitting_coefficient_α_eV_Å": 0}, "structure": {"cell": {"a": 7.833, "b": 8.557, "c": 8.535, "alpha": 73.66, "beta": 86.89, "gamma": 88.79}, "sites": [["Li", "2i", 0.2482, 0.2399, 0.3362], ["C", "2i", 0.0678, 0.2692, 0.8758], ["C", "2i", 0.1114, 0.8282, 0.4721], ["C", "2i", 0.1565, 0.1736, 0.0284], ["C", "2i", 0.1489, 0.4403, 0.8331], ["C", "2i", 0.2747, 0.861, 0.3947], ["C", "2i", 0.2663, 0.4304, 0.9735], ["C", "2i", 0.3585, 0.587, 0.3575], ["C", "2i", 0.3878, 0.7514, 0.3459], ["C", "2i", 0.3772, 0.8835, 0.7919], ["C", "2i", 0.5011, 0.9818, 0.2853], ["O", "2i", 0.206, 0.2945, 0.1049], ["N", "2i", 0.0227, 0.2018, 0.4644], ["N", "2i", 0.3295, 0.4531, 0.3652], ["N", "2i", 0.3499, 0.0095, 0.355], ["N", "2i", 0.4674, 0.1692, 0.7235], ["H", "2i", 0.0699, 0.7245, 0.0981], ["H", "2i", 0.075, 0.0862, 0.1168], ["H", "2i", 0.0514, 0.5346, 0.8262], ["H", "2i", 0.0898, 0.2126, 0.7771], ["H", "2i", 0.222, 0.4683, 0.7163], ["H", "2i", 0.2715, 0.1125, -0.004], ["H", "2i", 0.2612, 0.5369, 0.0197], ["H", "2i", 0.3992, 0.4074, 0.9389], ["F", "2i", 0.2143, 0.9265, 0.7599], ["F", "2i", 0.3841, 0.8364, 0.9568], ["F", "2i", 0.4133, 0.7507, 0.7412]], "relaxed_in": "r²SCAN+rVV10", "starting_structure": "a measured one from the Crystallography Open Database"}, "ground_state": {"method": "r²SCAN+rVV10", "program": "dft", "energy_above_hull_meV_per_atom": 360, "magnetic_order": "none"}, "notes_on_the_results": {"notes": ["Without the coupling, neither edge is a threefold level that lies clear of the other bands, so no split-off energy is given."]}, "run_times": {"this_property": ["r²SCAN single point, 2 runs (54 atoms): 10 s (3×3×3 k-mesh) and 21 s (80 k-points) on 16 vCPUs (AMD EPYC).", "r²SCAN single point with band energies, 2 runs (54 atoms, 3×3×3 k-mesh): 19 s (bands at 45 k-points) and 21 s (bands at 77 k-points) on 16 vCPUs (AMD EPYC).", "r²SCAN+SOC single point with band energies (54 atoms, 3×3×3 k-mesh, with a search for the band edges over many further k-points): 24 s on 16 vCPUs (AMD EPYC).", "Together these used 25 vCPU-minutes."]}}